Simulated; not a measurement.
{"formula": "MnFeGa", "space_group": "Pnma", "property": "magnetic moments under pressure", "method": {"name": "r²SCAN, from cells of slightly less and more volume with the shape and atoms relaxed, at 0 K", "program": "dft", "known_error": "In our tests of r²SCAN on three strongly magnetic metals, the net moment's fall with pressure was within 12% of the measured one in two of them, but three times too small in YFe₂, and in 29 crystals whose d ln m/d ln V was 1 or more, another meta-GGA found no magnetic order in half, and typically differed by a factor of two in the rest."}, "notes": ["r²SCAN can give V, Cr or Mn moments that are too large, or that the real metal lacks, and may then make it far too soft. In one test, on ten metals in which a third or more of the atoms were of those elements and had at least 1 μB, three bulk moduli were 24 to 43% below the measured ones, and the rest within 18%.", "The remaining notes are on the crystal's structure and ground state.", "r²SCAN puts the magnetic metals Cr, Fe and Co too low in energy beside many of their compounds, so one that has been made can seem unstable, most of all where that element is among its competing phases.", "r²SCAN can give a metal moments that are too large, or that the real one lacks, and can choose the wrong order.", "r²SCAN's large moments on Mn made several metals' volumes over 5% too large in our tests."], "values": {"log_moment_slope_with_log_volume": 0.65, "hydrostatic_bulk_modulus_GPa": 126}, "structure": {"cell": {"a": 4.999, "b": 4.115, "c": 7.698}, "sites": [["Mn", "4c", 0.1133, 0.25, 0.1782], ["Fe", "4c", 0.1366, 0.25, 0.52], ["Ga", "4c", 0.1817, 0.25, 0.8499]], "relaxed_in": "r²SCAN", "starting_structure": "a calculated one from the Open Quantum Materials Database"}, "ground_state": {"method": "r²SCAN", "program": "dft", "energy_above_hull_meV_per_atom": 13, "magnetic_order": "ferromagnetic"}, "notes_on_the_results": {"notes": ["With 2% less and more volume (steps of 0.02 in ln V), and the shape and atoms relaxed, in the same magnetic order, the pressure changes by +2.64 and −2.39 GPa, which is a bulk modulus of 126 GPa. Each 1% of volume changes a by 0.36%, b by 0.27% and c by 0.38%.", "The integral of the spin density's size, which is 2.18 μB per atom, changes by −1.30% when squeezed and by +1.29% when stretched, so d ln m/d ln V is 0.65. The net moment changes by −0.063 and +0.062 μB per formula unit."]}, "run_times": {"this_property": ["r²SCAN relaxation in a fixed cell, 6 runs (12 atoms, 560 k-points, spin-polarised): from 30 s (2 steps) to 79 s (4 steps) on 16 vCPUs (AMD EPYC), summing to 4.3 min."]}}